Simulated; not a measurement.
{"step": "HCOOH* → HCOO* + H*", "covered_by": "(EtCp)*, 4 in the cell, or 2.3 a nm²", "abbreviations": {"EtCp": "ethylcyclopentadienyl, C7H9"}, "face": "Mo(110)", "about": "Part of a network of reactions for the thermal atomic layer deposition of Mo on itself. The slab was cut from the crystal at rev-vdW-DF2's lattice (a = 3.149 Å), and is 6.7 Å thick, with its lowest 50% of atoms held. In rev-vdW-DF2's tests of this slab with Cl, CO and an adatom, a finer k-mesh than the energies' moved an energy of adsorption by up to 0.03 eV (1.5%), a wider cell (where the site was the same) by 0.02 eV (0.8%), and more held layers by 0.02 eV (0.9%), where the percentages are of those energies' mean size. ", "method": "Plane-wave PAW DFT in our DFT code. rev-vdW-DF2 made the structures and vibrations, from starts that learned potentials proposed, and r²SCAN+rVV10, optB88-vdW and RPBE are single points on those structures. optB88-vdW is close kin to rev-vdW-DF2, so their agreement shows little. RPBE has no dispersion, so it binds large fragments too weakly, to the slab and to each other. A star marks what is adsorbed. Energies are electronic, with no zero-point energy unless they say so. PET-MAD ran with D3 dispersion. The slab is Mo100, with its lowest 50 atoms held, in a cell of 1.75 nm² by 25 Å, with a dipole correction. Its k-mesh is 2×2 shifted for structures and 3×3 for energies, which are extrapolated from a Gaussian smearing of 0.2 eV. Each energy had a search for lower electronic states. rev-vdW-DF2's also tested for a magnet, and the other methods have spin only where it found one. In a bond or a structure the slab's atoms are marked (s) and the layer's (l), and z is from the slab's highest atom under the layer alone. Atoms count as bonded within 1.22 times the sum of their covalent radii plus 0.1 Å, and hollows of different stacking aren't told apart. Wavenumbers are with the slab held still, so by the reduced mass the stretch of a bond to one of its atoms is too low, by up to about half where that atom is much the lighter. The layer is held still too, so the stretch of a heavy atom's bond to one of its light atoms can be several times too low. The layer's copies are spectators, and whatever the equation names is added to them. Every structure has that same count, which stay whole on the slab but are arranged anew, and its energy is taken against the layer alone, as its own search arranged it, which needn't be the lowest way. What is added can squeeze the spectators into the rest of a small cell, which can cost more than on a wide face at this coverage. Only a metal atom that is added, bare or in a complex, may bond to spectators, and not if one of its ligands is their like. Any other bond to one counts as another species, and so as another step. Whether such a layer would form, or last at a process's temperature, isn't tested here. Each reactant and product is at its lowest found, in a cell of its own with the whole layer.", "the_layer_alone_in_rev-vdW-DF2": {"copies_by_their_bonds": {"C to 1 Mo; C to 2 Mo (×4)": 3, "C to 1 Mo (×2); C to 2 Mo; C to 3 Mo (×2)": 1}}, "search": "The learned potential PET-MAD began 18 scans and 40 guesses with the bonds half made, tried tops in 64 further arrangements of the spectators, and refined the lowest. Another search began from a low pose of HCOOH* that DFT had relaxed. DFT tried only the lowest few paths, and a lower one may exist. Moves between sites, of the spectators too, are taken to be faster than the step.", "known_errors": ["Against 15 barriers of small molecules on Ru, Rh, Ir and NiAl, derived from measurements (three are those of functionals that match molecular beams, one of them RPBE), the mean absolute error was 0.41 eV (46% of the mean size) in rev-vdW-DF2, 0.50 (55%) in r²SCAN+rVV10, 0.35 (39%) in optB88-vdW and 0.16 (18%) in RPBE. On average rev-vdW-DF2 put the 7 from the gas 0.56 eV (77%) too low, the 5 splittings on the surface 0.29 eV (31%) too low and the 3 recombinations 0.28 eV (22%) too high. In rev-vdW-DF2, 29 differences between them of over 0.2 eV (0.87 on average) were 58% off, and 86% had the right sign. So rev-vdW-DF2 missed our pass mark (0.2 eV and 25%, with differences under 50% off and 85% right in sign). RPBE met it. Trends between faces are barely tested. No measured case had a halogen, a precursor or a large ligand, or was on Mo or a silicide.", "That check is of clean faces. Among spectators only two values were checked, water's binding among O on Ru and CO's barrier to burning among O on Rh (with 0.44 of a layer, against the measured 0.5), and the mean absolute error was 0.18 eV (20% of the mean size) in rev-vdW-DF2, 0.33 (37%) in r²SCAN+rVV10, 0.18 (21%) in optB88-vdW and 0.27 (30%) in RPBE. These are too few for a pass.", "A lower arrangement may exist. A fragment that is no step's reactant has seldom had such a start.", "Of 161 random states and tops on covered faces, a search twice as long from another seed found one lower by over 0.1 eV for 29 (18%), by 1.12 eV at most, and only a higher one for 25. It found one for 1 of the 2 that had none.", "In 14 random cases with no spin in the narrower cells, VASP's r²SCAN+rVV10 gave the saddles' heights over their two ends within 0.008 eV of this program's on average (1.0% of their mean size), and 0.04 eV at worst."], "outcome": "The top is a saddle that was converged on DFT's forces, with a negative curvature along its mode. DFT relaxations from its two sides gave the structures before and after it. Those could stop at 0.05 eV/Å, so either may be a shelf and no true minimum.", "top_above_the_reactants_eV": {"covered": {"rev-vdW-DF2": 0.39, "r²SCAN+rVV10": 0.42, "optB88-vdW": 0.47, "RPBE": 0.43, "range": "0.08 eV, 19% of their mean size (0.08 eV without RPBE)"}, "clean": {"rev-vdW-DF2": 0.6, "r²SCAN+rVV10": 0.62, "optB88-vdW": 0.68, "RPBE": 0.6}}, "top_above_the_free_molecule_eV": {"covered": {"rev-vdW-DF2": -1.08, "r²SCAN+rVV10": -1.29, "optB88-vdW": -1.09, "RPBE": 0.01, "range": "1.30 eV, 150% of their mean size (0.21 eV without RPBE)", "signs": "too near zero to tell"}, "clean": {"rev-vdW-DF2": -1.09, "r²SCAN+rVV10": -1.32, "optB88-vdW": -1.04, "RPBE": -0.07}}, "top_above_the_products_eV": {"covered": {"rev-vdW-DF2": 1.68, "r²SCAN+rVV10": 1.93, "optB88-vdW": 1.69, "RPBE": 1.07, "range": "0.86 eV, 54% of their mean size (0.25 eV without RPBE)"}, "clean": {"rev-vdW-DF2": 1.74, "r²SCAN+rVV10": 1.86, "optB88-vdW": 1.79, "RPBE": 1.66}}, "reaction_energy_eV": {"covered": {"rev-vdW-DF2": -1.29, "r²SCAN+rVV10": -1.51, "optB88-vdW": -1.22, "RPBE": -0.64, "range": "0.87 eV, 75% of their mean size (0.29 eV without RPBE)", "signs": "agree"}, "clean": {"rev-vdW-DF2": -1.14, "r²SCAN+rVV10": -1.24, "optB88-vdW": -1.11, "RPBE": -1.06}}, "rise_of_the_top_from_the_clean_face_eV": {"rev-vdW-DF2": 0.01, "r²SCAN+rVV10": 0.03, "optB88-vdW": -0.05, "RPBE": 0.08, "range": "0.13 eV, of values near zero (0.08 eV without RPBE)", "signs": "differ, but only by RPBE's"}, "rates": {"about": "By transition-state theory, at kT/h over the highest in free energy of the top and the two sides, with no tunnelling, diffusion or count of equivalent paths. Where two fragments meet, a constant is per site, and is to be multiplied by both coverages. The adsorbate's atoms vibrate harmonically on a rigid slab, with imaginary modes and those under 50 cm⁻¹ raised to that, which understates the entropy of what is loosely bound. They leave out the layer's own vibrations and the entropy of its arrangements.", "°C": [200, 300, 400], "forward": {"rev-vdW-DF2_zero_point_change_to_the_top_eV": -0.17, "rev-vdW-DF2_prefactor_over_the_top_at_300_°C_per_s": "6.6e+12", "log10_rate_constant_per_s": {"rev-vdW-DF2": [10.3, 10.8, 11.1], "r²SCAN+rVV10": [10.0, 10.6, 10.9], "optB88-vdW": [9.5, 10.1, 10.6], "RPBE": [9.9, 10.5, 10.9], "range": [0.8, 0.7, 0.5], "range_without_RPBE": [0.8, 0.7, 0.5]}}, "backward": {"rev-vdW-DF2_zero_point_change_to_the_top_eV": -0.05, "rev-vdW-DF2_prefactor_over_the_top_at_300_°C_per_s": "1.3e+13", "log10_rate_constant_per_s": {"rev-vdW-DF2": [-4.4, -1.3, 0.9], "r²SCAN+rVV10": [-7.0, -3.4, -0.9], "optB88-vdW": [-4.5, -1.4, 0.8], "RPBE": [2.2, 4.1, 5.5], "range": [9.2, 7.5, 6.4], "range_without_RPBE": [2.6, 2.1, 1.8]}}, "from_the_gas": {"about": "Of an ideal gas that is trapped at every collision, and then either leaves or takes this step, on 15 sites a nm². It assumes a free way to where the path begins, which may be a ready hole in the layer, so the real chance may be orders of magnitude lower.", "collisions_per_site_and_s_at_10_Pa": [12000.0, 11000.0, 10000.0], "log10_chance_per_collision_if_the_way_in_is_free": {"rev-vdW-DF2": [0.0, 0.0, 0.0], "r²SCAN+rVV10": [0.0, 0.0, 0.0], "optB88-vdW": [0.0, 0.0, 0.0], "RPBE": [-3.7, -3.9, -4.0], "range": [3.7, 3.9, 4.0], "range_without_RPBE": [0.0, 0.0, 0.0]}}}, "in_rev-vdW-DF2": {"apart": {"HCOOH*": "O to 2 Mo; C to 3 Mo; O to 1 Mo", "H*": "H to 3 Mo", "HCOO*": "O to 2 Mo (×2); C to 2 Mo"}, "along_the_path": {"before": {"eV_against_the_top_on_the_structures_mesh": -0.4, "parting_O4–H5_Å": 0.98, "bonded": "O to 2 Mo; C to 3 Mo; O to 1 Mo"}, "top": {"eV_against_the_top_on_the_structures_mesh": 0.0, "parting_O4–H5_Å": 1.25, "bonded": "O to 2 Mo; C to 2 Mo; O to 1 Mo; H to 1 Mo"}, "after": {"eV_against_the_top_on_the_structures_mesh": -1.69, "parting_O4–H5_Å": 3.03, "bonded": "O to 2 Mo; C to 2 Mo; O to 1 Mo; H to 3 Mo"}}, "at_the_top": {"bonds_to_the_slab_Å": {"O1–Mo(s)": [2.1, 2.23], "C2–Mo(s)": [2.44, 2.54], "O4–Mo(s)": [2.19], "H5–Mo(s)": [2.06]}, "own_bonds_Å": {"O1–C2": 1.39, "C2–H3": 1.1, "C2–O4": 1.4, "O4–H5": 1.25}, "bader_charge_e": -1.23, "bader_charges_e": {"O1": -1.09, "C2": 0.69, "H3": 0.04, "O4": -1.02, "H5": 0.14}, "work_function_eV": {"the_layer_alone": 3.34, "with_it": 3.54}, "wavenumbers_cm-1": "1308i 166 184 247 320 376 439 617 867 913 1018 1102 1191 1265 2937", "to_the_nearest_spectators_Å": ["H3–H(l) 2.04", "O4–H(l) 2.18", "O1–H(l) 2.26"], "structure_Å": "O1 0.00 0.00 1.56; C2 -1.37 -0.09 1.78; H3 -1.70 0.54 2.62; O4 -1.75 -1.41 2.03; H5 -0.98 -2.12 1.35; Mo(s) 0.67 -1.36 -0.08; Mo(s) -0.31 1.21 -0.13; Mo(s) -2.25 -1.39 -0.10; H(l) -3.73 0.43 2.51; H(l) -1.87 -3.53 2.55; H(l) 1.64 -0.13 3.11"}}, "notes": ["Some of the clean face's values are from a cell of another width."], "doubts": ["The barrier to getting through the layer from the gas has no estimate here, and may be what limits this step."], "run_times": ["a search for a fragment's layers with the learned potential PET-MAD (244 atoms): 8,285 s on 16 vCPUs (AMD EPYC).", "anneals by molecular dynamics, and relaxations with a learned potential, and not DFT (164 atoms): 132 s on one shared H100.", "relaxations with a learned potential, and not DFT (164 atoms): 2 s on one shared H100.", "rev-vdW-DF2 relaxation of a slab in our DFT code, 4 runs (164 atoms): 325 to 925 s each on 16 vCPUs (AMD EPYC).", "a run of our DFT code that needed more memory, 2 runs (164 to 169 atoms): 347 to 670 s each on 16 vCPUs (AMD EPYC, Intel Xeon).", "rev-vdW-DF2 single point on a slab in our DFT code, with a search for lower electronic states, 2 runs (164 to 169 atoms): 260 to 299 s each on 32 vCPUs (AMD EPYC).", "a search for a fragment's poses with the learned potential PET-MAD (105 atoms): 440 s on 16 vCPUs (AMD EPYC).", "a search for a step's saddles with the learned potential PET-MAD, 3 runs (105 to 169 atoms): 1,295 to 4,288 s each on 16 vCPUs (AMD EPYC, Intel Xeon).", "a search for a fragment's poses among spectators with the learned potential PET-MAD (169 atoms): 1,027 s on 16 vCPUs (Intel Xeon).", "rev-vdW-DF2 search for a saddle and its ends in our DFT code, with the learned potential PET-MAD choosing the steps, 2 runs (169 atoms): 3,192 to 3,394 s each on 16 vCPUs (AMD EPYC).", "rev-vdW-DF2 single point on a slab in our DFT code, with a search for lower electronic states, 2 runs (164 atoms): 218 to 1,869 s each on 16 vCPUs (Intel Xeon).", "r²SCAN+rVV10 single point on a slab in our DFT code, with a search for lower electronic states, 2 runs (164 to 169 atoms): 365 to 633 s each on 16 vCPUs (AMD EPYC, Intel Xeon).", "optB88-vdW single point on a slab in our DFT code, with a search for lower electronic states, 2 runs (164 to 169 atoms): 116 to 138 s each on 16 vCPUs (AMD EPYC).", "RPBE single point on a slab in our DFT code, with a search for lower electronic states, 2 runs (164 to 169 atoms): 100 to 348 s each on 16 vCPUs (AMD EPYC, Intel Xeon).", "rev-vdW-DF2 force constants of an adsorbate by finite differences in our DFT code (169 atoms): 1,470 s on 16 vCPUs (Intel Xeon)."]}